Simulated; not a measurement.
{"formula": "HfNCl", "space_group": "R-3m", "property": "large polarons", "method": {"name": "r²SCAN+rVV10, by Fröhlich's model and Feynman's solution of it, from the band masses, the Born charges and the vibrations at Γ, with the response to a field in r²SCAN", "program": "dft", "known_error": "In our tests on six simple semiconductors and halides, the electrons' coupling lay within 20% of the value that follows from measurements in five (listed by Devreese, arXiv:cond-mat/0004497) and was half of it in CuCl (whose measured phonon we took from memory), and holes, edges of d or f bands and compounds of Pb, Bi or Po weren't tested."}, "notes": ["Spin–orbit coupling is left out. Where an edge is made of the levels of Hf, other than s levels, it can change that carrier's mass severalfold, and the other values change with the mass.", "Masses are in electron masses, at the polar phonons' energy from each band edge, and α is the Fröhlich coupling. The model leaves out short-range forces, which can trap a carrier whatever its α.", "Here k is in the reciprocal vectors of the cell that is given.", "The remaining notes are on the crystal's structure and ground state.", "The gap in r²SCAN+rVV10 is typically 20 to 30% too narrow, by our tests."], "structure": {"cell": {"a": 3.565, "c": 27.67}, "sites": [["Hf", "6c", 0, 0, 0.1196], ["N", "6c", 0, 0, 0.1976], ["Cl", "6c", 0, 0, 0.3878]], "relaxed_in": "r²SCAN+rVV10", "starting_structure": "a calculated one from the Materials Project"}, "values": {"electron_frohlich_coupling": null, "electron_polaron_binding_meV": null, "electron_polaron_mass_m_e": null, "hole_frohlich_coupling": 1.87, "hole_polaron_binding_meV": 104, "hole_polaron_mass_m_e": 1.6, "mean_longitudinal_polar_phonon_meV": 54}, "ground_state": {"method": "r²SCAN+rVV10", "program": "dft", "energy_above_hull_meV_per_atom": 0, "magnetic_order": "none"}, "notes_on_the_results": {"notes": ["ε∞ is 4.85 and ε₀ is 10.4, and 1/ε∞ − 1/ε₀, as a mean over directions, is 0.105. The longitudinal polar modes that screen most lie between 22 and 87 meV. One mean stands for them only roughly.", "Electrons, at a point near k = (0.33, 0.33, 0): the conductivity mass is 0.83, and α uses ⟨√m⟩² = 1.3. Summed over the polar modes, α is 1.93, and with a mean phonon of 53 meV the length √(ħ/2mω) is 7.3 Å. The polaron is bound by 105 meV, and its mass is 1.4. With the band's anisotropy, the coupling is taken to add to the polaron's mass as α = 2.61 would in a round band. By direction and band, the masses run from about 0.57 to 59 or more, so one mass stands for them only roughly. None of these numbers for the electrons counts as a value, since in some directions their band turns back short of the energy at which its mass is fitted, which can make the conductivity mass several times too light.", "Holes, at Γ: the conductivity mass is 1.1, and α uses ⟨√m⟩² = 1.1. Summed over the polar modes, α is 1.87, and with a mean phonon of 54 meV the length √(ħ/2mω) is 7.9 Å. The polaron is bound by 104 meV, and its mass is 1.6."]}, "run_times": {"this_property": ["r²SCAN+rVV10 finite-difference Γ-point phonons with their ground state (6 atoms, 169 k-points): 19 s on 16 vCPUs (Intel Xeon).", "r²SCAN DFPT permittivity and Born charges with their ground state (6 atoms, 169 k-points, further k-points of its own for the field's response): 24 s on 4 vCPUs (AMD EPYC).", "r²SCAN+rVV10 single point with band energies (6 atoms, 100 k-points, bands at 393 k-points): 11 s on 16 vCPUs (Intel Xeon).", "r²SCAN+rVV10 single point with band energies, 2 runs (6 atoms, 100 k-points): 5 s (bands at 1 k-point) and 9 s (bands at 56 k-points) on 4 vCPUs (Intel Xeon).", "Together these used 11 vCPU-minutes."]}}